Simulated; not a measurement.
{"formula": "Nb11W5", "space_group": "Pm-3m", "property": "a calculation that gave no result", "of": {"calculation": "a search for hops corrected by DFT", "settings": {"ion": "Nb", "by": "interstitial", "directions": 1}}, "method": {"name": "a search for hops corrected by DFT, for the crystal as relaxed in r²SCAN", "program": "UPET 0.3.1, and the DFT code"}, "structure": {"cell": {"a": 6.508}, "sites": [["Nb", "3c", 0, 0.5, 0.5], ["Nb", "8g", 0.2483, 0.2483, 0.2483], ["W", "1a", 0, 0, 0], ["W", "1b", 0.5, 0.5, 0.5], ["W", "3d", 0.5, 0, 0]], "relaxed_in": "r²SCAN", "starting_structure": "a calculated one from the Open Quantum Materials Database"}, "ground_state": {"method": "r²SCAN", "program": "dft", "energy_above_hull_meV_per_atom": 18, "magnetic_order": "none"}, "notes_on_the_results": {"notes": ["No barrier is given for interstitial Nb, since DFT didn't settle the saddle in 10 steps from the learned potential's structure. The search ran in the learned potential PET-MAD, in a supercell of 64 atoms that repeats every 11.3 Å, with the crystal's lattice held. The interstitial is neutral, since the crystal is a metal. As the potential relaxes it in this supercell, without DFT, the interstitial can rest in several forms. Form A is at (0.31, 0.50, 0.50), with 1 W at 2.34 Å and 5 Nb at 2.41 to 2.58 Å (1 atom of W has moved 1.1 Å). Form B, which is 0.29 eV higher, is a pair of Nb atoms 2.36 Å apart that share one Nb2 site. Form C, which is 0.31 eV higher, is at (0.00, 0.00, 0.32), with 2 W at 2.33 to 2.45 Å and 4 Nb at 2.50 to 2.59 Å (1 atom of W has moved 1.2 Å). Form D, which is 0.36 eV higher, is at (0.00, 0.19, 0.30), with 3 Nb at 2.38 to 2.56 Å and 3 W at 2.40 to 2.76 Å. In r²SCAN, form A is the lowest, and form B is 0.04 eV higher, form C is 0.15 eV higher and form D is 0.15 eV higher. Energies are counted from the interstitial's lowest form, and the potential's values, in the same supercell, are in brackets. Those values, all of the potential's other figures below and the lengths of the hops come from structures that the potential relaxed and DFT didn't. The interstitial's hops calculated in r²SCAN are one from form A to form B, in which 2 atoms move together, by 1.38 and 1.04 Å, with its saddle at 0.04 eV (0.28); one from form B to form B, in which 2 atoms move together, by 1.04 and 1.04 Å, at 0.04 eV (0.30); one from form B to form D, in which 2 atoms move together, by 1.32 and 0.87 Å, at 0.33 eV (0.37); one from form B to form C, in which 2 atoms move together, by 1.89 and 1.32 Å, at 0.85 eV (0.44). DFT's steps broke off before they had settled the saddle at 0.85 eV, so that energy is only the last step's, and is no result. The potential's own energies, on structures that it relaxed and DFT didn't, give 0.37 eV in this supercell. Taken as they stand, DFT's give a path in all three directions at 0.33 eV. That figure comes from a run that broke down, so it is no result. The potential's own figures are also in doubt, since the interstitial's forms shift against each other by 0.22 eV between supercells of 64 and 256 atoms. Within one search, any second potential only recalculates the energies, with no atom moved, and its figures aren't given here."]}, "run_times": {"this_calculation": ["The learned potential PET-MAD, relaxations and nudged elastic bands for an interstitial's hops, then single points of the smaller cell in PET-OMat (65 atoms, at least 9 paths, minima and saddles relaxed again with 257 atoms): 11 min on 16 vCPUs (Intel Xeon).", "The learned potential PET-MAD, finite-difference Hessian to precondition DFT's steps, 8 runs (65 atoms): 37 to 47 s each on 4 vCPUs, summing to 5.7 min.", "r²SCAN single point, 56 runs (65 atoms, 4×4×4 k-mesh): 66 s to 5.8 min each on 16 vCPUs, summing to 3.1 h.", "Together these used 53 vCPU-hours."]}}